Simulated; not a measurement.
{"formula": "AgCuSbS4", "space_group": "Imma", "property": "band gap", "method": {"name": "HSE06, without phonons or spin–orbit coupling", "program": "dft", "known_error": "In our tests on 44 magnetic insulators of 3d metals, HSE06 missed the measured gap, mostly an edge of absorption, by 0.7 eV on average, and was usually too wide."}, "notes": ["Whether the gap is direct is judged in the zone of the magnetic cell, which is twice as large as the crystal's primitive cell and folds its bands.", "HSE06 with spin–orbit coupling isn't set up here for magnets.", "Spin–orbit coupling, which is left out, may change this gap.", "The remaining notes are on the crystal's structure and ground state.", "r²SCAN can give a metal moments that are too large, or that the real one lacks, and can choose the wrong order."], "structure": {"cell": {"a": 6.977, "b": 7.296, "c": 11.399}, "sites": [["Ag", "4e", 0, 0.25, 0.6699], ["Cu", "4c", 0.25, 0.25, 0.25], ["Sb", "4a", 0, 0, 0], ["S", "8h", 0, 0.0406, 0.2249], ["S", "8i", 0.2454, 0.25, 0.5051]], "relaxed_in": "r²SCAN", "starting_structure": "a calculated one from the Alexandria database"}, "values": {"band_gap_eV": 0.2, "gap_type": "indirect", "least_direct_gap_eV": 0.71, "band_gap_with_spin_orbit_eV": null, "sizes_of_the_largest_moments_within_atomic_spheres_μB": {"Cu": 0.48}}, "ground_state": {"method": "r²SCAN", "program": "dft", "energy_above_hull_meV_per_atom": 78, "band_gap_eV": 0.0, "band_gap_with_spin_orbit_eV": 0.0, "magnetic_order": "antiferromagnetic"}, "run_times": {"this_property": ["HSE06 single point with band energies, 2 runs (28 atoms, 30 k-points, spin-polarised): 93 s (bands at 5 k-points) and 1.7 min (bands at 6 k-points) on 32 vCPUs (AMD EPYC).", "PBEsol+U single point (28 atoms, 9 k-points, spin-polarised): 20 s on 4 vCPUs (Intel Xeon).", "HSE06 single point (28 atoms, 30 k-points, spin-polarised): 66 s on 32 vCPUs (AMD EPYC).", "Together these used 2.3 vCPU-hours."]}}